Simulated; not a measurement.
{"formula": "Eu(OH)I", "space_group": "C2/m", "property": "band gap", "method": {"name": "HSE06, without phonons or spin–orbit coupling, but for the values that name the coupling", "program": "our DFT code", "known_error": "In our tests on three rock-salt chalcogenides of divalent europium, HSE06's gap was 1 to 1.5 eV narrower than the measured one, and we have no test on its other compounds."}, "notes": ["The least direct gap is taken within one spin.", "With divalent europium this gap depends on the code: VASP's is usually about 0.3 eV narrower than our DFT code's.", "HSE06's band edges were sought on its k-mesh, at points where the ground state's bands lie at or near their edges, and where its own levels pointed to a narrower gap. So a place that symmetry doesn't fix is usually taken from those bands, and is only rough.", "That is with the moments along c, and is only an estimate, since a magnet's band edges may be other states in the two methods.", "Coordinates of k are in the reciprocal axes of the conventional cell.", "The remaining notes are on the crystal's structure and ground state.", "r²SCAN can make the volume of a compound of divalent Eu 5% too small.", "r²SCAN puts europium's filled 4f states too high, so the real gap may be much wider than r²SCAN's.", "r²SCAN can choose the wrong magnetic order, or give one to a crystal that really has none."], "caution": "The crystal's structure or ground state is in some doubt; see the notes after the results.", "values": {"band_gap_eV": 2.68, "gap_type": "indirect, but nearly direct", "valence_top_at": "near k = (1, 0.33, 0)", "conduction_bottom_at": "Γ", "least_direct_gap_eV": 2.7, "least_direct_gap_at": "Γ", "band_gap_with_spin_orbit_eV": 2.44}, "structure": {"cell": {"a": 12.005, "b": 4.341, "c": 7.47, "beta": 108.24}, "sites": [["Eu", "4i", 0.2005, 0, 0.2788], ["O", "4i", 0.3407, 0, 0.5995], ["H", "4i", 0.4229, 0, 0.6096], ["I", "4i", 0.1006, 0, 0.8045]], "relaxed_in": "r²SCAN", "starting_structure": "a calculated one, made by putting other elements into a structure from the Materials Project or the Crystallography Open Database and relaxing it with the learned potential PET-OMat"}, "ground_state": {"method": "r²SCAN", "program": "our DFT code", "energy_above_hull_meV_per_atom": 0, "band_gap_eV": 0.86, "band_gap_with_spin_orbit_eV": 0.62, "magnetic_order": "ferromagnetic"}, "notes_on_the_results": {"notes": ["Both edges belong to the majority spin.", "The gap with spin–orbit coupling is HSE06's, less the 0.24 eV that the coupling takes from the gap in r²SCAN on this structure.", "The remaining notes are on the crystal's structure and ground state.", "Going by its formulas, the lowest mixture of competing phases holds more trivalent Eu than the crystal does. r²SCAN binds that ion too weakly, and so puts the crystal too low against that mixture."]}, "run_times": {"this_property": ["Our DFT code, HSE06 single point with band energies (8 atoms, 36 k-points, bands at 4 k-points, spin-polarised): 20 s on 16 vCPUs (AMD EPYC)."]}}